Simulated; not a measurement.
{"formula": "LaRu2SiAs", "space_group": "I4mm", "property": "Mössbauer parameters", "of": {"nucleus": "99Ru"}, "method": {"name": "r²SCAN", "program": "dft", "known_error": "In our tests its isomer shifts missed 11 measured ones by 0.06 mm/s on average, of a range of 1.9."}, "notes": ["The parameters are for atoms at rest. Velocities are for the γ ray of 89.4 keV. The coupling is eQVzz, for the excited level's tabulated quadrupole moment Q of +231 mb (Stone, IAEA, INDC(NDS)-0833, 2021).", "The isomer shift is against Ru metal, from the density at the nucleus by a straight line that is fitted to the measured shifts of 11 sites. Four of those are complex ions, which we calculated in salts of our own choice. We haven't compared this nucleus's calculated couplings with measured ones."], "structure": {"cell": {"a": 4.22, "c": 10.22}, "sites": [["La", "2a", 0, 0, 0], ["Ru", "4b", 0, 0.5, 0.248], ["Si", "2a", 0, 0, 0.6429], ["As", "2a", 0, 0, 0.3691]], "relaxed_in": "r²SCAN", "starting_structure": "a calculated one from the Open Quantum Materials Database"}, "values": {"sites": {"Ru": {"isomer_shift_mm_per_s": -0.44, "quadrupole_coupling_mm_per_s": -0.2, "Vzz_1e21_V_per_m2": -2.57, "asymmetry": 0.44, "Vzz_axis": "at right angles to c"}}}, "ground_state": {"method": "r²SCAN", "program": "dft", "energy_above_hull_meV_per_atom": 58, "magnetic_order": "none"}, "notes_on_the_results": {"notes": ["By Löwdin's projections, Ru's d orbitals hold 7.52 electrons, and dxy + dx²−y² − (dxz + dyz)/2 − dz² is +0.04, with z along the axis of Vzz. These counts move charge from anions to cations, so they compare only between sites with like neighbours, and to about 0.03 electron. A positive imbalance makes Vzz more positive, but uneven p orbitals, which aren't counted, often outweigh it."]}, "run_times": {"this_property": ["r²SCAN single point with electric field gradients, 2 runs (5 atoms): 23 s (2,025 k-points) and 48 s (4,608 k-points) on 4 vCPUs (AMD EPYC).", "r²SCAN single point (5 atoms, 972 k-points): 18 s on 4 vCPUs (AMD EPYC).", "Together these used 5.9 vCPU-minutes."]}}